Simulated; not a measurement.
{"formula": "V5Mo4Ru", "space_group": "P4/mmm", "property": "plasma frequency and Fermi velocity", "method": {"name": "r²SCAN", "program": "The DFT code and BoltzTraP2 26.3.1", "known_error": "In our tests on 28 metals, its plasma frequencies missed the measured ones by 13% in the median and were mostly too high, most of all in the magnets Fe and FeSn, at 1.7 and 2.6 times the measured."}, "notes": ["BoltzTraP2 interpolated the bands from 2384 irreducible k-points. The sums over the Fermi surface are at 300 K, without spin–orbit coupling. The plasma frequency is Drude's, unscreened. All electrons are taken to have one mean free path λ, which isn't calculated. Correlations that make electrons heavier are left out."], "values": {"plasma_frequency_eV": 5.84, "rms_fermi_velocity_1e5_m_per_s": 5.8, "resistivity_times_mean_free_path_1e-16_ohm_m2": 9.13, "lowest_plasma_frequency_eV": 4.92, "highest_plasma_frequency_eV": 6.25, "resistivity_times_mean_free_path_along_best_axis_1e-16_ohm_m2": 8.09, "resistivity_times_mean_free_path_along_worst_axis_1e-16_ohm_m2": 12.3}, "structure": {"cell": {"a": 3.04, "c": 15.257}, "sites": [["V", "1a", 0, 0, 0], ["V", "2g", 0, 0, 0.2021], ["V", "2g", 0, 0, 0.4008], ["Mo", "2h", 0.5, 0.5, 0.1005], ["Mo", "2h", 0.5, 0.5, 0.3022], ["Ru", "1d", 0.5, 0.5, 0.5]], "relaxed_in": "r²SCAN", "starting_structure": "a calculated one from the Alexandria database"}, "ground_state": {"method": "r²SCAN", "program": "dft", "energy_above_hull_meV_per_atom": 22, "magnetic_order": "none"}, "notes_on_the_results": {"notes": ["The plasma frequency is 6.25 eV in the ab plane and 4.92 along c, with a root mean square of 5.84. On their own k-mesh, these sums have 0.55 states per eV and atom at the Fermi level.", "The resistivity times λ is 8.09 × 10⁻¹⁶ Ω m² in the ab plane and 12.3 along c, with a harmonic mean of 9.13."]}, "run_times": {"this_property": ["r²SCAN single point with band energies (10 atoms, 324 k-points, bands at 63 k-points): 22 s on 4 vCPUs (Intel Xeon).", "r²SCAN single point with band energies, 9 runs (10 atoms, 324 k-points): from 11 s (bands at 144 k-points) to 26 s (bands at 1,192 k-points) on 16 vCPUs (AMD EPYC), summing to 2.8 min.", "BoltzTraP2, band interpolation and Boltzmann transport, 5 runs (10 atoms, 14 bands): from 8 s (63 irreducible k-points) to 66 s (2,384 irreducible k-points) on 4 vCPUs (AMD EPYC), summing to 1.9 min.", "Together these used 54 vCPU-minutes."]}}